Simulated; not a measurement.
{"formula": "HfRe2", "space_group": "P6_3/mmc", "property": "relaxed structure and formation energy", "method": {"name": "r²SCAN", "program": "our DFT code", "known_error": "On alloys and other crystals with few anions or none in our tests, it missed measured formation enthalpies by 0.05 eV per atom and volumes by 1.5% on average. Its competing phases and elements may have used any of our builds. Put on one zero, their energies agreed within 0.13 meV per atom in nine of ten, but about one magnetic run in fifty ended in another state."}, "notes": ["A learned potential took the relaxation's first steps, and DFT finished it. No distortion of lower symmetry was looked for, except any that an order of spins or orbitals brings, so the crystal may be unstable against one.", "The values with spin–orbit coupling rest on a further run, with no atom moved. All the others leave it out. In our tests on six compounds, our DFT code and VASP differed by 0.01 eV per atom on average in the coupling's effect on the formation energy.", "The hull is built from a list of measured and predicted phases of these elements, in the same method. Most of those were relaxed by a learned potential and then loosely by DFT, which in a few left the potential's cell as it was.", "In our tests the cohesive energies of 22 transition metals missed by 0.4 eV per atom on average, and a compound carries its elements' errors in proportion.", "The states at the Fermi level are averaged over about 0.1 eV.", "A label such as Re1 counts that element's sites, in the structure's order.", "The formation energy is relative to hcp Hf and hcp Re.", "The relaxed crystal is itself among the listed phases, one from the Materials Project."], "structure": {"cell": {"a": 5.248, "c": 8.604}, "sites": [["Hf", "4f", "1/3", "2/3", 0.0615], ["Re", "2a", 0, 0, 0], ["Re", "6h", 0.828, 0.656, 0.25]], "relaxed_in": "r²SCAN", "before_relaxation": {"source": "a calculated one from the Materials Project", "space_group": "P6_3/mmc", "cell": {"a": 5.255, "c": 8.603}, "sites": [["Hf", "4f", "1/3", "2/3", 0.0617], ["Re", "2a", 0, 0, 0], ["Re", "6h", 0.8279, 0.6558, 0.25]]}}, "values": {"formation_energy_eV_per_atom": -0.442, "energy_above_hull_meV_per_atom": 0, "cohesive_energy_eV_per_atom": 7.59, "band_gap_eV": 0.0, "states_at_fermi_level_per_eV_per_atom": 0.67, "unenhanced_sommerfeld_coefficient_mJ_per_K2_per_mol_of_atoms": 1.58, "density_g_per_cm3": 17.83, "volume_Å3_per_atom": 17.1, "magnetic_order": "none", "formation_energy_with_spin_orbit_eV_per_atom": -0.462, "band_gap_with_spin_orbit_eV": 0.0, "states_at_fermi_level_with_spin_orbit_per_eV_per_atom": 0.75, "dimensions_of_bonding": 3, "is_polar": false, "nearest_neighbours_Å": {"Re–Re": 2.54, "Hf–Re": 3.05}, "neighbours": {"Hf": "12 Re (3 at 3.05, 3 at 3.08 and 6 at 3.09 Å) and 4 Hf (3 at 3.21 and 1 at 3.24 Å)", "Re1": "6 Re at 2.66 Å and 6 Hf at 3.08 Å [icosahedron]", "Re2": "6 Re (2 at 2.54, 2 at 2.66 and 2 at 2.71 Å) and 6 Hf (2 at 3.05 and 4 at 3.09 Å) [icosahedron]"}, "lowest_mixture_of_other_formulas": [{"formula": "Hf5Re24", "space_group": "I-43m", "share_of_atoms": 0.509, "formation_energy_eV_per_atom": -0.289, "structure_is_from": "the Materials Project"}, {"formula": "HfRe", "space_group": "Fd-3m", "share_of_atoms": 0.491, "formation_energy_eV_per_atom": -0.342, "structure_is_by_analogy": true}], "energy_above_that_mixture_meV_per_atom": -127}, "measured": ["The measured Debye temperature is 294 K, from the low-temperature heat capacity, on a polycrystal (Mandal et al., Physical Review B, 2022).", "The measured melting point is 3433 K (quoted by Zinko, thesis, 2023).", "The measured electron–phonon coupling is 0.67, by McMillan's formula from the critical temperature, on a polycrystal (Mandal et al., Physical Review B, 2022).", "The measured superconducting critical temperature is 5.7 K (quoted by Meena et al., arXiv:2401.07610, 2024).", "The measured Sommerfeld coefficient is 11.04 mJ/K² per mole of formula units (quoted by Mandal et al., arXiv:2409.10941, 2024).", "Measured: Sommerfeld coefficient 3.68 mJ/(K² mol of atoms).", "Measured: band gap 0 eV (C14, a metal, no gap)."], "notes_on_the_results": {"notes": ["Another structure of this formula, in space group P6_3/mmc too but with its atoms arranged differently, lies 27 meV per atom above the crystal.", "No lower state came from starting with parallel spins."]}, "run_times": {"relaxation_and_ground_state": ["Our DFT code, r²SCAN single point, 5 runs (12 atoms): from 13 s (196 k-points, light settings) to 28 s (600 k-points) on 4 vCPUs (AMD EPYC), summing to 97 s.", "Our DFT code, r²SCAN relaxation (12 atoms, 245 k-points, 5 steps): 11 s on 16 vCPUs (AMD EPYC).", "Our DFT code, r²SCAN single point with band energies (12 atoms, 320 k-points, bands at 125 k-points): 12 s on 16 vCPUs (AMD EPYC).", "Our DFT code, r²SCAN single point with density of states (12 atoms, 144 k-points, 1,152-point k-mesh for the density of states): 24 s on 4 vCPUs (AMD EPYC).", "Our DFT code, r²SCAN+SOC single point with density of states (12 atoms, 144 k-points, 1,152-point k-mesh for the density of states): 30 s on 16 vCPUs (AMD EPYC).", "Together these used 22 vCPU-minutes."]}}